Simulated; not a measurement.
{"material": "amorphous SiO₂/largely crystalline HfO₂ with an oxide layer of 75% Ge and 25% Sr", "family": "dipole layers between amorphous silica and largely crystalline hafnia", "design": {"dopant": "Ge", "codopant": "Sr", "share": 25}, "added_cations_1e14_per_cm2": {"Ge": 5.44, "Sr": 1.81}, "method": "Learned potentials made this structure. NEP89 quenched the two films, and PET-MAD relaxed them, and then, with every mass set to 25 u, melted the middle of the stack at 5000 K, held it at 3200 K for 4.5 ps, cooled it to 1400 K in 9 ps and then to 100 K, and relaxed it. r²SCAN at 500 eV (PAW, Γ point, dipole correction) then relaxed it for up to 12 steps, towards 0.12 eV/Å. Atoms tagged 0 stayed where the potentials put them, and those tagged 2 moved as one body. The undoped stacks' and crystalline oxides' values were calculated beforehand in the DFT code, with the same PAW files. A threshold shift is the vacuum step of a blank, which is the same stack with a layer of HfO₂, less this stack's.", "check_against_measurements": "This method missed its check: for six elements, differences between mean shifts were 0.32 V off, where 0.25 was allowed and predicting no change gives 0.44. That supports a large change's direction, and not its size. The other quantities are unchecked. No measured shift was compared for Ge. Measured with Sr alone, in other stacks: the most negative of five caps of unknown dose (Kirsch et al., Applied Physics Letters, 2008), whose shifts were 0.25 to 0.6 V in size (Sivasubramani et al., VLSI Symposium 2007).", "limits": "There is no silicon channel, gate metal or fixed charge, and the layer was put at the interface by hand. The potentials have no explicit long-range electrostatics. PET-MAD's energies favour large dipoles more than r²SCAN's do, so it probably exaggerates differences between layers. The slab's free faces can set its gap. The melt's height is fixed by an assumed volume for each oxide, which the added thickness mostly repeats.", "note": "This is one small glass. Its step scatters from glass to glass by 0.6 to 1.2 V, depending on the layer, so only the mean of many is a prediction. A state's shares are as the DFT code divides it among the atoms, and another division would give other shares.", "zero_of_the_shifts": "The blank only adds HfO₂ to HfO₂, which should shift nothing, yet its vacuum step lies 0.26 ± 0.05 V from that of the stack with no layer, for an unknown cause. So the zero of these shifts is unsure by about that much, and those from the blank were mostly more negative than the measured ones.", "threshold_shift_of_all_cells_V": {"mean": -0.5, "standard_error": 0.07, "cells": 128, "mean_from_the_stack_with_no_layer": -0.235}, "r2SCAN": {"vacuum_step_hafnia_less_silica_eV": -1.339, "slab_gap_eV": 4.127, "highest_filled_state_shares": {"O": 0.95, "Si": 0.0, "Hf": 0.04, "Ge": 0.0, "Sr": 0.0}, "lowest_empty_state_shares": {"O": 0.58, "Si": 0.03, "Hf": 0.13, "Ge": 0.24, "Sr": 0.02}, "threshold_shift_V": -0.664, "largest_force_left_eV_per_angstrom": 0.058, "dopants": {"Ge": {"effective_coordination_number": 4.27, "oxygen_bond_angstrom": 1.784, "share_of_its_oxygens_on_Si": 0.27, "share_of_its_oxygens_on_Hf": 0.59}, "Sr": {"effective_coordination_number": 5.61, "oxygen_bond_angstrom": 2.519, "share_of_its_oxygens_on_Si": 0.33, "share_of_its_oxygens_on_Hf": 0.75}}, "Si_O_Si_bridges": 43, "oxygens_on_one_Si": 10, "O_O_bonds": 0}, "structure_from_the_learned_potentials": {"cell_angstrom": [10.5, 10.5, 30.0], "elements": "O O Si O Si Si Si O O O O Si O O O O O O O Si O Si O Si O Si Si O O Si O Si O O O O O Si O O Si O Si Si O O Si O O O O Si Si O O O Si O Si O O O O O O O O Si O Si Si O Hf O O Hf O Hf O O Hf O Hf O O O O O Hf Hf O O Hf O O O O Hf O O Hf O O O O O O O Hf Hf O O O O Hf O Hf O Hf Hf O O Hf Hf Hf O O Hf O O Hf O Hf O O O O Hf O Hf O O O O Ge Ge O O O O Sr O Sr O O O O O Ge O Ge Ge O O Ge O", "tags": "0111000110110110100101010110110110111100010001011111101100011000100111012211111112222121122112112121121111221221212222211222112122222111221121211111111111111111111111", "positions_angstrom": [[1.367, 3.552, 9.357], [0.325, 4.683, 11.484], [6.782, 5.053, 9.917], [3.941, 5.707, 12.079], [2.68, 0.043, 7.562], [1.785, 3.06, 7.861], [7.221, 2.867, 6.246], [4.905, 10.434, 13.048], [8.971, 8.411, 10.881], [1.906, 1.447, 7.794], [7.012, 9.556, 11.921], [4.002, 9.104, 12.609], [5.672, 4.278, 8.949], [1.11, 5.737, 13.809], [5.052, 7.907, 12.904], [3.459, 10.0, 8.908], [3.776, 4.297, 14.256], [0.466, 3.497, 6.935], [2.461, 7.602, 8.887], [3.78, 4.404, 15.86], [6.526, 1.433, 5.844], [0.17, 5.935, 12.488], [8.234, 2.994, 7.598], [8.047, 9.73, 10.709], [9.153, 5.465, 6.868], [5.359, 6.498, 12.216], [6.735, 3.176, 12.324], [6.089, 9.77, 7.078], [6.866, 1.588, 12.294], [6.514, 0.166, 12.971], [8.081, 5.749, 9.186], [0.055, 8.685, 11.119], [0.56, 2.018, 11.298], [5.876, 3.805, 6.458], [9.563, 1.356, 13.352], [0.63, 7.294, 11.715], [6.089, 6.276, 10.773], [1.232, 3.441, 10.975], [10.291, 7.312, 8.181], [7.688, 7.738, 7.656], [4.943, 3.433, 7.769], [2.394, 5.237, 16.146], [8.811, 6.591, 7.989], [9.366, 3.856, 6.715], [3.839, 0.305, 6.414], [3.697, 8.737, 11.031], [5.399, 0.698, 6.811], [2.599, 3.486, 11.855], [8.928, 0.581, 10.846], [6.288, 5.849, 13.35], [2.634, 9.183, 13.424], [0.938, 5.654, 15.422], [9.039, 0.517, 14.663], [5.242, 8.067, 8.868], [7.318, 3.958, 11.022], [5.044, 4.988, 16.713], [3.756, 8.474, 9.44], [8.5, 3.417, 5.326], [6.584, 8.789, 8.246], [5.14, 3.372, 12.331], [10.429, 4.506, 15.904], [1.533, 9.385, 7.265], [3.312, 3.668, 7.559], [7.314, 9.8, 9.295], [7.428, 0.114, 14.348], [0.505, 9.265, 9.658], [5.182, 1.82, 8.001], [10.118, 0.885, 11.91], [7.551, 3.642, 13.707], [3.806, 4.201, 12.642], [1.046, 8.33, 8.444], [0.34, 9.934, 12.112], [8.413, 9.577, 23.14], [4.915, 0.512, 24.667], [5.12, 6.602, 20.329], [1.315, 10.411, 19.245], [1.102, 9.432, 20.993], [6.742, 7.891, 20.573], [8.41, 9.3, 21.062], [6.379, 4.29, 19.152], [10.249, 2.678, 20.535], [10.16, 5.444, 22.858], [1.409, 4.325, 23.144], [3.163, 0.189, 22.855], [3.161, 5.436, 22.849], [9.915, 9.226, 19.07], [10.163, 0.194, 22.847], [8.214, 3.859, 17.474], [1.617, 9.345, 15.156], [6.663, 6.912, 24.24], [1.411, 0.511, 24.668], [4.032, 7.015, 18.203], [4.915, 10.448, 19.238], [1.408, 2.953, 24.618], [3.663, 4.347, 19.016], [0.505, 7.16, 15.945], [4.908, 2.954, 24.622], [8.373, 5.112, 19.106], [3.161, 2.91, 22.662], [6.673, 1.349, 18.847], [6.517, 2.756, 20.548], [8.41, 5.764, 24.674], [4.974, 9.198, 21.002], [7.979, 5.916, 15.577], [1.561, 6.95, 20.386], [1.479, 1.556, 20.452], [10.162, 8.167, 22.661], [6.662, 8.166, 22.657], [8.324, 0.142, 19.459], [10.163, 6.914, 24.246], [4.912, 5.763, 24.663], [5.824, 7.75, 15.932], [10.163, 2.918, 22.66], [10.141, 3.987, 19.0], [3.163, 6.909, 24.237], [3.162, 8.162, 22.653], [10.164, 1.661, 24.242], [6.664, 0.193, 22.85], [6.663, 1.659, 24.245], [3.209, 2.959, 20.514], [8.353, 4.057, 20.887], [8.413, 0.511, 24.668], [1.412, 9.576, 23.139], [3.162, 1.659, 24.246], [10.202, 7.845, 20.558], [4.767, 1.54, 20.536], [8.412, 8.206, 24.613], [3.385, 7.76, 20.539], [4.911, 8.204, 24.611], [8.414, 2.953, 24.615], [4.912, 4.321, 23.143], [6.663, 5.44, 22.852], [8.412, 4.328, 23.145], [4.906, 3.938, 21.17], [1.414, 2.798, 17.343], [9.993, 6.731, 18.534], [1.414, 8.204, 24.612], [4.914, 9.575, 23.139], [1.443, 4.013, 21.002], [9.914, 2.922, 17.084], [1.414, 5.763, 24.669], [8.387, 1.559, 20.825], [6.657, 2.914, 22.664], [0.989, 9.321, 17.289], [7.292, 7.17, 16.601], [10.177, 8.103, 17.367], [8.93, 1.559, 15.933], [9.124, 6.035, 12.978], [8.408, 6.731, 20.555], [6.72, 9.295, 19.153], [6.507, 2.519, 16.587], [4.806, 9.869, 17.316], [1.568, 5.348, 18.544], [3.955, 2.803, 16.288], [3.135, 1.162, 18.494], [3.047, 8.131, 15.848], [2.287, 0.622, 15.649], [6.906, 6.505, 18.222], [5.06, 5.473, 18.606], [8.527, 8.41, 16.8], [7.831, 5.384, 13.934], [2.694, 1.739, 16.889], [9.972, 1.308, 18.764], [3.087, 9.313, 19.345], [4.4, 8.234, 16.859], [10.112, 9.842, 14.9]]}, "structure_after_r2SCAN": {"cell_angstrom": [10.5, 10.5, 30.0], "elements": "O O Si O Si Si Si O O O O Si O O O O O O O Si O Si O Si O Si Si O O Si O Si O O O O O Si O O Si O Si Si O O Si O O O O Si Si O O O Si O Si O O O O O O O O Si O Si Si O Hf O O Hf O Hf O O Hf O Hf O O O O O Hf Hf O O Hf O O O O Hf O O Hf O O O O O O O Hf Hf O O O O Hf O Hf O Hf Hf O O Hf Hf Hf O O Hf O O Hf O Hf O O O O Hf O Hf O O O O Ge Ge O O O O Sr O Sr O O O O O Ge O Ge Ge O O Ge O", "tags": "0111000110110110100101010110110110111100010001011111101100011000100111012211111112222121122112112121121111221221212222211222112122222111221121211111111111111111111111", "positions_angstrom": [[1.367, 3.552, 9.357], [0.223, 4.754, 11.326], [6.785, 5.041, 9.912], [3.874, 5.724, 12.096], [2.68, 0.043, 7.562], [1.785, 3.06, 7.861], [7.221, 2.867, 6.246], [4.752, 10.398, 13.004], [8.963, 8.444, 10.917], [1.906, 1.447, 7.794], [6.885, 9.511, 11.838], [3.911, 9.024, 12.604], [5.672, 4.278, 8.949], [1.015, 5.517, 13.706], [5.02, 7.884, 12.905], [3.459, 10.0, 8.908], [3.765, 4.135, 14.181], [0.466, 3.497, 6.935], [2.461, 7.602, 8.887], [3.58, 4.102, 15.768], [6.526, 1.433, 5.844], [0.065, 5.905, 12.438], [8.234, 2.994, 7.598], [8.005, 9.729, 10.717], [9.153, 5.465, 6.868], [5.32, 6.466, 12.226], [6.662, 3.125, 12.218], [6.089, 9.77, 7.078], [6.703, 1.53, 12.216], [6.351, 0.106, 12.877], [8.081, 5.749, 9.186], [0.048, 8.711, 11.131], [0.418, 2.107, 11.372], [5.876, 3.805, 6.458], [9.449, 1.217, 13.402], [0.563, 7.322, 11.795], [6.066, 6.232, 10.788], [1.143, 3.479, 10.954], [10.291, 7.312, 8.181], [7.688, 7.738, 7.656], [4.943, 3.433, 7.769], [2.156, 4.864, 16.034], [8.811, 6.591, 7.989], [9.366, 3.856, 6.715], [3.839, 0.305, 6.414], [3.651, 8.689, 11.022], [5.399, 0.698, 6.811], [2.502, 3.511, 11.829], [8.861, 0.589, 10.884], [6.224, 5.786, 13.355], [2.536, 9.04, 13.395], [0.728, 5.305, 15.287], [8.865, 0.224, 14.576], [5.242, 8.067, 8.868], [7.341, 3.907, 10.965], [4.799, 4.661, 16.682], [3.756, 8.474, 9.44], [8.5, 3.417, 5.326], [6.584, 8.789, 8.246], [5.084, 3.416, 12.13], [10.221, 4.106, 15.66], [1.533, 9.385, 7.265], [3.312, 3.668, 7.559], [7.314, 9.8, 9.295], [7.23, -0.014, 14.259], [0.505, 9.265, 9.658], [5.182, 1.82, 8.001], [10.052, 0.897, 11.939], [7.459, 3.534, 13.617], [3.751, 4.19, 12.57], [1.046, 8.33, 8.444], [0.364, 9.99, 12.075], [8.113, 8.979, 22.933], [4.615, -0.086, 24.461], [4.818, 6.044, 20.169], [1.01, 9.921, 19.098], [0.812, 8.887, 20.809], [6.474, 7.363, 20.333], [8.104, 8.742, 20.834], [6.103, 3.825, 18.976], [9.948, 2.16, 20.336], [9.86, 4.847, 22.652], [1.108, 3.728, 22.937], [2.863, -0.409, 22.649], [2.861, 4.838, 22.643], [9.665, 8.756, 18.91], [9.863, -0.404, 22.641], [7.946, 3.48, 17.232], [1.385, 9.038, 15.05], [6.363, 6.314, 24.034], [1.111, -0.087, 24.462], [3.713, 6.637, 18.123], [4.647, 9.968, 19.073], [1.108, 2.355, 24.412], [3.358, 3.858, 18.846], [0.199, 6.764, 15.819], [4.608, 2.356, 24.416], [8.06, 4.637, 18.948], [2.86, 2.312, 22.455], [6.396, 0.884, 18.64], [6.232, 2.235, 20.353], [8.11, 5.166, 24.468], [4.698, 8.629, 20.785], [7.835, 5.676, 15.589], [1.272, 6.447, 20.2], [1.178, 1.019, 20.309], [9.861, 7.569, 22.455], [6.362, 7.568, 22.451], [8.043, -0.355, 19.245], [9.862, 6.317, 24.04], [4.612, 5.165, 24.457], [5.537, 7.35, 15.88], [9.863, 2.32, 22.454], [9.82, 3.536, 18.838], [2.863, 6.311, 24.03], [2.862, 7.564, 22.446], [9.864, 1.063, 24.035], [6.364, -0.405, 22.644], [6.363, 1.061, 24.039], [2.917, 2.387, 20.292], [8.055, 3.493, 20.69], [8.113, -0.087, 24.461], [1.112, 8.978, 22.933], [2.862, 1.061, 24.04], [9.905, 7.322, 20.366], [4.521, 0.982, 20.414], [8.111, 7.608, 24.407], [3.087, 7.277, 20.298], [4.611, 7.606, 24.405], [8.114, 2.355, 24.409], [4.612, 3.723, 22.936], [6.363, 4.842, 22.645], [8.112, 3.73, 22.939], [4.61, 3.378, 20.954], [1.171, 2.481, 17.295], [9.694, 6.291, 18.35], [1.114, 7.607, 24.406], [4.613, 8.977, 22.933], [1.154, 3.463, 20.784], [9.674, 2.587, 16.916], [1.114, 5.166, 24.463], [8.088, 0.995, 20.648], [6.357, 2.316, 22.458], [0.715, 8.918, 17.124], [7.024, 6.874, 16.584], [9.902, 7.69, 17.212], [8.742, 1.119, 15.928], [9.034, 5.97, 12.978], [8.14, 6.181, 20.425], [6.42, 8.821, 18.942], [6.271, 2.053, 16.406], [4.432, 9.476, 17.136], [1.265, 4.854, 18.419], [3.697, 2.475, 16.1], [2.936, 0.864, 18.41], [2.739, 7.697, 15.682], [1.987, 0.302, 15.628], [6.675, 6.162, 18.189], [4.735, 4.998, 18.544], [8.249, 8.139, 16.728], [7.752, 5.255, 13.916], [2.462, 1.448, 16.817], [9.702, 0.848, 18.611], [2.792, 8.906, 19.179], [4.065, 7.814, 16.735], [9.863, 9.474, 14.692]]}, "run_times": ["melt and quench of 2 cells with the learned potential PET-MAD, 64 runs (166 atoms): 2,012 to 7,295 s each on 4 vCPUs (AMD EPYC, Intel Xeon).", "r²SCAN relaxation, 128 runs (166 atoms): 103 to 1,021 s each on 16 vCPUs (AMD EPYC, Intel Xeon).", "HSE06 single point, 4 runs (166 atoms): 735 to 802 s each on 16 vCPUs (AMD EPYC, Intel Xeon)."]}